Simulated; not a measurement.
{"step": "CH3N* → CH2N* + H*", "face": "tetragonal MoSi₂(112)", "about": "Part of a network of reactions for the thermal atomic layer deposition of MoSi2 on itself. The slab was cut from the crystal at rev-vdW-DF2's lattice (a = 3.215, c = 7.867 Å), and is 8.3 Å thick, with its lowest 57% of atoms held and Si outermost. In rev-vdW-DF2 it had the lowest surface energy of 19 endings of 9 low-index faces that aren't polar, each in its smallest cell, at chemical potentials midway between those of the film's equilibria with its two neighbouring solids. In rev-vdW-DF2's tests of this slab with Cl, CO and an adatom, a finer k-mesh than the energies' moved an energy of adsorption by up to 0.02 eV (1.8%), a wider cell (where the site was the same) by 0.03 eV (2.3%), and more held layers by 0.09 eV (7.4%), where the percentages are of those energies' mean size. Its outer atoms shift off their symmetric places, in patterns that lie within 0.02 eV a cell of one another. The film is taken to be this form of the crystal, though it may grow in another, or be amorphous.", "method": "Plane-wave PAW DFT in our DFT code. rev-vdW-DF2 made the structures and vibrations, from starts that learned potentials proposed, and r²SCAN+rVV10, optB88-vdW and RPBE are single points on those structures. optB88-vdW is close kin to rev-vdW-DF2, so their agreement shows little, and RPBE has no dispersion, so it binds large fragments too weakly. A star marks what is adsorbed. Each fragment is alone in its cell on a clean face, where a film that grows is crowded and rough. Energies are electronic, with no zero-point energy unless they say so. The slab is Mo24Si60, with its lowest 48 atoms held, in a cell of 1.24 nm² by 25 Å, with a dipole correction. Its k-mesh is 2×2 shifted for structures and 3×3 for energies, which are extrapolated from a Gaussian smearing of 0.2 eV. Each energy had a search for lower electronic states. rev-vdW-DF2's also tested for a magnet, and the other methods have spin only where it found one. Wavenumbers are with the slab held still, so by the reduced mass the stretch of a bond to one of its atoms is too low, by up to about half where that atom is much the lighter. Reactants and products are each at their lowest found, and apart, from runs that aren't among those timed here. Atoms count as bonded within 1.22 times the sum of their covalent radii plus 0.1 Å, and hollows of different stacking aren't told apart.", "search": "The learned potential PET-MAD began 18 scans and 40 guesses with the bonds half made, and refined the lowest, which it also tried at 24 other places. Another learned potential climbed from 32 copies of the lowest tops. DFT tried 4 of the lowest paths, and a lower one may exist. Moves between sites and conformers are taken to be faster than the step. One calculator jumped between all these structures, which is the likely cause of any warning on its trajectory's energy.", "known_errors": ["Against 15 barriers of small molecules on Ru, Rh, Ir and NiAl, derived from measurements (three are those of functionals that match molecular beams, one of them RPBE), the mean absolute error was 0.41 eV (46% of the mean size) in rev-vdW-DF2, 0.50 (55%) in r²SCAN+rVV10, 0.35 (39%) in optB88-vdW and 0.16 (18%) in RPBE. On average rev-vdW-DF2 put the 7 from the gas 0.56 eV (77%) too low, the 5 splittings on the surface 0.29 eV (31%) too low and the 3 recombinations 0.28 eV (22%) too high. In rev-vdW-DF2, 29 differences between them of over 0.2 eV (0.87 on average) were 58% off, and 86% had the right sign. So rev-vdW-DF2 missed our pass mark (0.2 eV and 25%, with differences under 50% off and 85% right in sign). RPBE met it. Trends between faces are barely tested. No measured case had a halogen, a precursor or a large ligand, or was on Mo or a silicide.", "A random 162 steps were searched again on PET-MAD alone, about three times as hard and from another seed. In rev-vdW-DF2 its top was over 0.1 eV lower (about 14% of a typical barrier) in 24, and that much higher in 11. Only 10 of the lower ones were converged saddles that lead to the products, and those were at most 0.5 eV lower.", "As a test of the program alone, VASP made r²SCAN+rVV10 single points on the same structures for 1099 steps of smaller fragments without spin. Its barriers differed from our DFT code's by a mean 0.004 eV (0.6% of their mean size), and by at most 0.03."], "outcome": "The top is a saddle that was converged on DFT's forces, with a negative curvature along its mode. DFT relaxations from its two sides gave the structures before and after it. Those could stop at 0.05 eV/Å, so either may be a shelf and no true minimum.", "top_above_the_reactants_eV": {"rev-vdW-DF2": 1.43, "r²SCAN+rVV10": 1.49, "optB88-vdW": 1.4, "RPBE": 1.46, "range": "0.09 eV, 6% of their mean size (0.09 eV without RPBE)"}, "reaction_energy_eV": {"rev-vdW-DF2": 0.27, "r²SCAN+rVV10": 0.19, "optB88-vdW": 0.24, "RPBE": 0.22, "range": "0.08 eV, 35% of their mean size (0.08 eV without RPBE)", "signs": "agree"}, "rates": {"about": "By transition-state theory, at kT/h over the highest in free energy of the top and the two sides, with no tunnelling, diffusion or count of equivalent paths. Where two fragments meet, a constant is per site, and is to be multiplied by both coverages. The adsorbate's atoms vibrate harmonically on a rigid slab, with imaginary modes and those under 50 cm⁻¹ raised to that, which understates the entropy of what is loosely bound.", "°C": [200, 300, 400], "forward": {"rev-vdW-DF2_zero_point_change_to_the_top_eV": -0.16, "rev-vdW-DF2_prefactor_over_the_top_at_300_°C_per_s": "4.5e+12", "log10_rate_constant_per_s": {"rev-vdW-DF2": [-0.9, 1.5, 3.2], "r²SCAN+rVV10": [-1.5, 1.0, 2.8], "optB88-vdW": [-0.6, 1.8, 3.4], "RPBE": [-1.2, 1.3, 3.0], "range": [0.9, 0.8, 0.6], "range_without_RPBE": [0.9, 0.8, 0.6]}}, "backward": {"rev-vdW-DF2_zero_point_change_to_the_top_eV": -0.04, "rev-vdW-DF2_prefactor_over_the_top_at_300_°C_per_s": "1.1e+13", "log10_rate_constant_per_s": {"rev-vdW-DF2": [1.0, 3.1, 4.6], "r²SCAN+rVV10": [-0.5, 1.9, 3.6], "optB88-vdW": [1.1, 3.2, 4.7], "RPBE": [0.2, 2.5, 4.1], "range": [1.6, 1.3, 1.1], "range_without_RPBE": [1.6, 1.3, 1.1]}}}, "in_rev-vdW-DF2": {"apart": {"CH3N*": "N to 1 Mo and 2 Si", "CH2N*": "C to 1 Si; N to 2 Si", "H*": "H to 1 Si"}, "along_the_path": {"before": {"eV_against_the_top_on_the_structures_mesh": -1.16, "parting_C1–H4_Å": 1.11, "bonded": "N to 2 Si"}, "top": {"eV_against_the_top_on_the_structures_mesh": 0.0, "parting_C1–H4_Å": 1.89, "bonded": "H to 1 Si; N to 2 Si"}, "after": {"eV_against_the_top_on_the_structures_mesh": -0.07, "parting_C1–H4_Å": 2.74, "bonded": "H to 1 Si; N to 2 Si"}}, "at_the_top": {"bonds_to_the_slab_Å": {"H4–Si(s)": [1.58], "N5–Si(s)": [1.86, 1.88]}, "own_bonds_Å": {"C1–H2": 1.09, "C1–H3": 1.1, "C1–N5": 1.31}, "bader_charge_e": -1.56, "bader_charges_e": {"C1": 0.57, "H2": 0.07, "H3": 0.06, "H4": -0.52, "N5": -1.74}, "work_function_eV": {"clean": 4.58, "with_it": 4.13}, "largest_move_of_a_slab_atom_Å": 0.62, "wavenumbers_cm-1": "292i 206 264 339 446 507 577 778 914 1135 1338 1456 1614 2983 3087", "structure_Å": "C1 0.00 0.00 1.93; H2 0.79 -0.17 2.66; H3 -0.84 0.65 2.20; H4 1.07 1.44 1.34; N5 -0.10 -0.79 0.88; Si(s) 1.60 1.98 -0.05; Si(s) -1.44 -1.11 -0.40; Si(s) 1.21 -1.78 0.01"}}, "doubts": ["Some of these results are doubtful; see the notes after them."], "notes_on_the_results": {"doubts": ["The top moves distant atoms of the slab by up to 0.48 Å, so its energy may include a change of the face itself."]}, "run_times": ["a search for a fragment's poses with the learned potential PET-MAD (89 atoms): 219 s on 16 vCPUs (AMD EPYC).", "a search for a step's saddles with the learned potential PET-MAD (89 atoms): 627 s on 16 vCPUs (AMD EPYC).", "rev-vdW-DF2 search for a saddle and its ends in our DFT code, with the learned potential PET-MAD choosing the steps, 2 runs (89 atoms): 455 to 767 s each on 16 vCPUs (AMD EPYC).", "rev-vdW-DF2 relaxation of a slab in our DFT code (84 atoms): 23 s on 16 vCPUs (AMD EPYC).", "rev-vdW-DF2 single point on a slab in our DFT code, with a search for lower electronic states, 3 runs (84 to 89 atoms): 16 to 344 s each on 16 vCPUs (AMD EPYC).", "r²SCAN+rVV10 single point on a slab in our DFT code, with a search for lower electronic states, 2 runs (84 to 89 atoms): 92 to 140 s each on 16 vCPUs (AMD EPYC).", "optB88-vdW single point on a slab in our DFT code, with a search for lower electronic states, 2 runs (84 to 89 atoms): 29 to 58 s each on 16 vCPUs (AMD EPYC).", "RPBE single point on a slab in our DFT code, with a search for lower electronic states, 2 runs (84 to 89 atoms): 27 to 41 s each on 16 vCPUs (AMD EPYC).", "searches for saddles and their ends with a learned potential, and not DFT (89 atoms): 21 s on one shared H100.", "rev-vdW-DF2 force constants of an adsorbate by finite differences in our DFT code (89 atoms): 510 s on 16 vCPUs (AMD EPYC)."]}